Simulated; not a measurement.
{"formula": "InAs", "crystal": "InAs", "space_group": "F-43m", "property": "how much a point defect lowers the lattice thermal conductivity", "of": {"defect": "F on As's site", "site": "4c (0.25, 0.25, 0.25)", "charge": 0, "unpaired_electrons": 0, "guest's_distance_from_that_site_in_r²SCAN_Å": 1.2, "masses_amu": {"F": 19.0, "As": 74.9}, "1e20_per_cm3_as_percent_of_the_atoms": 0.29}, "series": ["Defects on As's site in InAs, at a charge of 0, as scatterers of heat", "F on As's site in InAs, at each charge, as a scatterer of heat", "F on As's site in different crystals, at a charge of 0, as a scatterer of heat"], "method": {"programs": "VASP 6.6.1 for the forces, phono3py 4.13 for three-phonon scattering and the Boltzmann equation, FourPhonon 1.3 for four-phonon scattering, and our own scripts for the sum over the three lowest branches, isotope scattering (by Tamura's formula), relaxations, force constants and T-matrix", "steps": ["The defect's spin and starting structure were taken from a separate search of ours in VASP, among several structures. By that search's energies in r²SCAN+rVV10, set against HSE06's band edges, this is its stable charge for Fermi levels from 0.32 to 0.43 eV above the valence-band top, in a gap of 0.43 eV.", "It was relaxed in r²SCAN in supercells of 64 and 216 sites, and from r²SCAN's structure in HSE06 and in PBEsol in 64, each at that method's own lattice constants. Since one k-point can distort a defect in the small supercell, r²SCAN relaxed it there with 4 symmetric ones, and the force that one alone then leaves was taken out of the other two methods' relaxations. Its distances and stretching constants are given for the large supercell in r²SCAN, and for the small one in the other two.", "In each of those, force constants were calculated for the guest and its first neighbours, and for any far-moved or spin-bearing atoms and their neighbours, by moves of ±0.02 Å, with symmetry used for equivalent atoms. In r²SCAN's small supercell that was done for the nearest 19 atoms, out to about the second neighbours, and every method takes the outer ones' part from there. HSE06 and PBEsol take the change from the small supercell to the large one from r²SCAN. Further out, to about 12 Å, the change in the force constants comes from the defect's strain and the pure crystal's third-order constants.", "Each phonon's rate of scattering is the T-matrix's, which holds to all orders for one defect in an endless crystal (after Mingo and others, 2010). It's averaged over the defect's orientations, multiplied by the concentration, and added to the phonon's other rates. A rate that is given for a frequency is a weighted mean over the phonons within about 12% of it, each scaled to it as the fourth power (or within about 20% and as the square, for the pure crystal's). So near a sharp resonance it can be far from the rate at that very frequency. Mass and bonds interfere, so their separate parts don't add up to the whole. A resonance here is a frequency at which one scattering channel's phase shift rises through an odd multiple of π/2, where that channel scatters as strongly as it can. It may be sharp or very broad, and is counted only if the shift goes on by at least 0.1π before it falls back. The shifts are found with the crystal's spectrum smoothed over about 0.2% of its highest frequency, so a resonance that needs a sharper feature of that spectrum, such as a flat band's edge, isn't counted. In 200 tests on coarser grids of frequencies and wavevectors, 96% gave the same result within 3%. In the others the lowest resonance moved by up to 60%, or was found on only one grid.", "The pure crystal was relaxed in each method, at 0 K and with no thermal expansion. HSE06's was relaxed in r²SCAN with the hybrid's change in the forces and stress added, as found in a supercell of 64 atoms.", "Its harmonic force constants come from moving each atom by ±0.02 Å, in r²SCAN in a supercell of 216 atoms. HSE06's and PBEsol's are those, plus the method's own difference from r²SCAN in 64 atoms. Each supercell has one k-point, away from Γ, and a cutoff of 420 eV. The host's In has its d shell in the PAW core. The dipoles' long-range part has VASP's Born charges in PBEsol, and the electronic permittivity in HSE06 from our DFT code. It's multiplied by 1.01 in HSE06 and 0.86 in PBEsol, as fitted to their distant force constants.", "Its third- and fourth-order constants were fitted to the forces in small, randomly shaken supercells, in r²SCAN and in PBEsol. HSE06 has no fit of its own. It takes r²SCAN's, with the third order multiplied by 1.03, the ratio of the two methods' cubic forces in one shaken supercell.", "The conductivity is the lattice's alone, with three-phonon, four-phonon and natural isotope scattering, and is a mean over directions unless one is named. Relaxation times were summed over a mesh of 29,791 wavevectors, except in the three lowest branches, which our own script summed over 6,000 distinct ones that crowd towards Γ. There the three- and four-phonon rates are interpolated, with the three-phonon ones near Γ calculated on meshes two and four times as fine. For longer waves than were calculated, both are taken to fall as the square of the frequency. What the full solution of the Boltzmann equation adds to the relaxation times' result was taken from a mesh of 9,261 wavevectors, and the tunnelling between branches was added."], "known_error": "This method missed our pass mark against measurements at 300 K. For 11 impurities that give few free carriers, r²SCAN's added thermal resistivity is typically off by a factor of 1.6, either way, where the mark was 1.5. The worst three are off by 2.5 to 3, and the conductivity itself typically by 22%. Of 21 pairs of their samples that differ clearly, 15 are in the right order. A twelfth impurity gave no result. The change in the force constants is cut off beyond the nearest atoms, in every method alike. Against r²SCAN's own forces for a frozen sound wave, on ten dopants, that put the bonds' part of the scattering off by about 10% in the middle of the acoustic band, and by a typical factor of 1.5 (2.7 at worst) at the lowest frequencies tested, either way. Against published calculations of 12 defects, r²SCAN's added resistivity is within 40% for nine. For three shallow dopants it's about two to four times smaller than theirs, which we haven't explained."}, "results": {"r²SCAN": {"mean_conductivity_at_300_K_W_per_m_K": {"pure": 25.3, "1e17 per cm³": 25.2, "1e18 per cm³": 24.3, "1e19 per cm³": 19.2, "1e20 per cm³": 9.93, "1e21 per cm³": 4.14}, "defects_per_cm3_that_lower_it_by": {"a tenth": 2.8e+18, "half": 4.9e+19}, "with_1e20_defects_per_cm3": {"fall_at_300_K_percent": 61, "added_thermal_resistivity_at_300_K_m_K_per_kW": 61, "conductivity_at_300_K_with_part_of_the_scattering_W_per_m_K": {"the change of mass alone": 23.0, "the change of the bonds alone": 9.33}, "other_conductivities_W_per_m_K": {"at 200 K": {"pure": 42.9, "with_defects": 13.4}, "at 400 K": {"pure": 17.5, "with_defects": 7.98}, "at 600 K": {"pure": 10.3, "with_defects": 5.76}, "with boundaries that limit free paths to 20 nm, at 300 K": {"pure": 3.37, "with_defects": 2.25}, "with boundaries that limit free paths to 100 nm, at 300 K": {"pure": 7.73, "with_defects": 3.69}, "with boundaries that limit free paths to 1000 nm, at 300 K": {"pure": 16.4, "with_defects": 5.71}}, "below_which_half_of_the_heat_is_carried_by_relaxation_times_at_300_K": {"frequency_THz": {"pure": 1.1}, "free_path_nm": {"pure": 420}}, "mean_scattering_rates_of_phonons_at_300_K_per_ns": {"0.5 THz": {"by_the_defects": 0.67, "by_their_mass_alone": 0.014, "by_their_bonds_alone": 0.76, "in_the_pure_crystal": 2.8}, "1 THz": {"by_the_defects": 45, "by_their_mass_alone": 0.31, "by_their_bonds_alone": 83, "in_the_pure_crystal": 5.0}, "1.5 THz": {"by_the_defects": 54, "by_their_mass_alone": 3.5, "by_their_bonds_alone": 59, "in_the_pure_crystal": 29}, "2 THz": {"by_the_defects": 75, "by_their_mass_alone": 6.5, "by_their_bonds_alone": 80, "in_the_pure_crystal": 100}}}, "lowest_resonance": {"frequency_THz": 1.1}, "the_guest's_neighbours": [{"to": "2 In", "distance_Å": 2.23, "stretching_constant_eV_per_Å2": 3.5}, {"to": "2 In", "distance_Å": 3.16, "stretching_constant_eV_per_Å2": -0.2}], "As's_neighbours_in_the_pure_crystal": [{"to": "4 In", "distance_Å": 2.65, "stretching_constant_eV_per_Å2": 5.2}], "principal_stiffnesses_against_moving_that_atom_alone_eV_per_Å2": {"F": [0.9, 1.8, 7.7], "As in the pure crystal": [9.4, 9.4, 9.4]}}, "HSE06": {"mean_conductivity_at_300_K_W_per_m_K": {"pure": 28.4, "1e17 per cm³": 28.3, "1e18 per cm³": 27.3, "1e19 per cm³": 21.7, "1e20 per cm³": 11.3, "1e21 per cm³": 4.8}, "defects_per_cm3_that_lower_it_by": {"a tenth": 3e+18, "half": 5.1e+19}, "with_1e20_defects_per_cm3": {"fall_at_300_K_percent": 60, "added_thermal_resistivity_at_300_K_m_K_per_kW": 53, "conductivity_at_300_K_with_part_of_the_scattering_W_per_m_K": {"the change of mass alone": 25.9, "the change of the bonds alone": 10.7}, "other_conductivities_W_per_m_K": {"at 200 K": {"pure": 47.7, "with_defects": 15.3}, "at 400 K": {"pure": 19.9, "with_defects": 9.13}, "at 600 K": {"pure": 11.9, "with_defects": 6.6}, "with boundaries that limit free paths to 20 nm, at 300 K": {"pure": 3.5, "with_defects": 2.34}, "with boundaries that limit free paths to 100 nm, at 300 K": {"pure": 8.21, "with_defects": 3.94}, "with boundaries that limit free paths to 1000 nm, at 300 K": {"pure": 18.0, "with_defects": 6.38}}, "below_which_half_of_the_heat_is_carried_by_relaxation_times_at_300_K": {"frequency_THz": {"pure": 1.1}, "free_path_nm": {"pure": 470}}, "mean_scattering_rates_of_phonons_at_300_K_per_ns": {"0.5 THz": {"by_the_defects": 0.46, "by_their_mass_alone": 0.013, "by_their_bonds_alone": 0.5, "in_the_pure_crystal": 2.5}, "1 THz": {"by_the_defects": 22, "by_their_mass_alone": 0.25, "by_their_bonds_alone": 45, "in_the_pure_crystal": 4.1}, "1.5 THz": {"by_the_defects": 55, "by_their_mass_alone": 2.6, "by_their_bonds_alone": 64, "in_the_pure_crystal": 23}, "2 THz": {"by_the_defects": 77, "by_their_mass_alone": 7.8, "by_their_bonds_alone": 84, "in_the_pure_crystal": 88}}}, "lowest_resonance": {"frequency_THz": 1.2}, "the_guest's_neighbours": [{"to": "2 In", "distance_Å": 2.24, "stretching_constant_eV_per_Å2": 2.9}, {"to": "2 In", "distance_Å": 3.2, "stretching_constant_eV_per_Å2": -0.2}], "As's_neighbours_in_the_pure_crystal": [{"to": "4 In", "distance_Å": 2.65, "stretching_constant_eV_per_Å2": 5.3}], "principal_stiffnesses_against_moving_that_atom_alone_eV_per_Å2": {"F": [1.0, 1.9, 7.2], "As in the pure crystal": [9.8, 9.8, 9.8]}}, "PBEsol": {"mean_conductivity_at_300_K_W_per_m_K": {"pure": 21.6, "1e17 per cm³": 21.5, "1e18 per cm³": 20.6, "1e19 per cm³": 16.2, "1e20 per cm³": 8.38, "1e21 per cm³": 3.38}, "defects_per_cm3_that_lower_it_by": {"a tenth": 2.7e+18, "half": 4.8e+19}, "with_1e20_defects_per_cm3": {"fall_at_300_K_percent": 61, "added_thermal_resistivity_at_300_K_m_K_per_kW": 73, "conductivity_at_300_K_with_part_of_the_scattering_W_per_m_K": {"the change of mass alone": 19.6, "the change of the bonds alone": 7.92}, "other_conductivities_W_per_m_K": {"at 200 K": {"pure": 37.1, "with_defects": 11.3}, "at 400 K": {"pure": 14.6, "with_defects": 6.68}, "at 600 K": {"pure": 8.51, "with_defects": 4.77}, "with boundaries that limit free paths to 20 nm, at 300 K": {"pure": 3.21, "with_defects": 2.13}, "with boundaries that limit free paths to 100 nm, at 300 K": {"pure": 7.06, "with_defects": 3.36}, "with boundaries that limit free paths to 1000 nm, at 300 K": {"pure": 14.2, "with_defects": 4.93}}, "below_which_half_of_the_heat_is_carried_by_relaxation_times_at_300_K": {"frequency_THz": {"pure": 1.0}, "free_path_nm": {"pure": 360}}, "mean_scattering_rates_of_phonons_at_300_K_per_ns": {"0.5 THz": {"by_the_defects": 1.2, "by_their_mass_alone": 0.017, "by_their_bonds_alone": 1.4, "in_the_pure_crystal": 3.2}, "1 THz": {"by_the_defects": 69, "by_their_mass_alone": 0.41, "by_their_bonds_alone": 55, "in_the_pure_crystal": 7.5}, "1.5 THz": {"by_the_defects": 63, "by_their_mass_alone": 6.1, "by_their_bonds_alone": 65, "in_the_pure_crystal": 40}, "2 THz": {"by_the_defects": 63, "by_their_mass_alone": 7.3, "by_their_bonds_alone": 60, "in_the_pure_crystal": 110}}}, "lowest_resonance": {"frequency_THz": 0.94}, "the_guest's_neighbours": [{"to": "2 In", "distance_Å": 2.25, "stretching_constant_eV_per_Å2": 3.0}, {"to": "2 In", "distance_Å": 3.08, "stretching_constant_eV_per_Å2": -0.2}], "As's_neighbours_in_the_pure_crystal": [{"to": "4 In", "distance_Å": 2.65, "stretching_constant_eV_per_Å2": 5.2}], "principal_stiffnesses_against_moving_that_atom_alone_eV_per_Å2": {"F": [0.7, 1.6, 6.8], "As in the pure crystal": [9.1, 9.1, 9.1]}}}, "agreement": "At 300 K, 1e20 of these defects per cm³ lower the mean conductivity by 61% in r²SCAN, 60% in HSE06 and 61% in PBEsol. So the methods roughly agree on the added resistivity, whose largest value is 1.37 times the smallest. Beside that of the As that it replaces, the guest's mean stiffness is 63% lower in r²SCAN, 66% lower in HSE06 and 66% lower in PBEsol. In every method the change of the bonds alone scatters more than that of mass. The lowest resonance is at 1.1 THz in r²SCAN, 1.2 THz in HSE06 and 0.94 THz in PBEsol.", "structure": {"host": {"cell_in_Å": {"r²SCAN": {"a": 6.131}, "HSE06": {"a": 6.109}, "PBEsol": {"a": 6.123}}, "sites_in_r²SCAN": [["In", "4a", 0.0, 0.0, 0.0], ["As", "4c", 0.25, 0.25, 0.25]], "starting_structure": "a measured one from the Crystallography Open Database"}, "the_guest's_place_in_r²SCAN_as_fractions_of_the_cell": [0.249, 0.054, 0.251], "nearby_atoms_in_r²SCAN_in_Å_from_the_guest_with_x_along_a_and_y_in_the_plane_of_a_and_b": [["F", 0.0, 0.0, 0.0], ["In", -1.52, -0.57, -1.53], ["In", 1.53, -0.57, 1.52], ["In", -1.08, 2.76, 1.08], ["In", 1.1, 2.75, -1.1], ["As", -3.1, -1.93, 0.05], ["As", -0.05, -1.93, 3.1], ["As", 3.11, -1.93, -0.05], ["As", 0.05, -1.93, -3.11], ["In", -1.54, -3.46, 1.54], ["In", 1.55, -3.46, -1.55], ["As", -2.82, 1.33, 2.82], ["As", 2.83, 1.32, -2.83], ["As", -2.96, 1.19, -2.97], ["As", 2.97, 1.18, 2.96]]}, "notes": {"on all the methods": ["These values are for this defect alone, spread at random, with no clusters or precipitates. The higher concentrations may be far more than the crystal can dissolve.", "In r²SCAN the guest has moved 1.2 Å off the site of the As that it replaces, so it isn't a plain substitution, and is more like an interstitial beside a vacancy.", "Spin–orbit coupling is left out.", "In r²SCAN, the added resistivity at 1e20 per cm³ changes by 2.3% without the finest mesh of wavevectors, by relaxation times, and by 2.3% if the second neighbours' own force constants come from the strain alone.", "The pure crystal's band gap closes, or nearly so, at Γ in r²SCAN and PBEsol. The supercells' k-points avoid Γ, and have a gap.", "The pure crystal's own force constants and scattering rates were calculated once beforehand, in 125 core-hours, which the runs below leave out."], "on r²SCAN": ["One distortion of the atoms around the defect is nearly unstable, with 3.7% of its stiffness in the pure crystal. Small errors in the force constants then matter much, so these values are rough."], "on HSE06": ["One distortion of the atoms around the defect is nearly unstable, with 4.4% of its stiffness in the pure crystal. Small errors in the force constants then matter much, so these values are rough."], "on PBEsol": ["The guest is held so loosely that it would move by 0.25 Å (root mean square) along its softest direction at 300 K, against 0.12 Å in the pure crystal. Harmonic force constants describe that poorly, so these values are rough.", "Left free, it lost some of the symmetry of r²SCAN's structure in the small supercell, but gained under 1 meV by that. The single k-point lacks that symmetry too and is the likely cause, so it was relaxed again with the symmetry held, and that is the structure used."]}, "run_times": ["r²SCAN relaxation in VASP, 2 runs (64 to 216 atoms): 822 to 1,625 s each on 32 vCPUs (AMD EPYC, Intel Xeon).", "r²SCAN relaxation in VASP (64 atoms): 118 s on 16 vCPUs (Intel Xeon).", "r²SCAN force constants in VASP (64 atoms): 2,659 s on 16 vCPUs (AMD EPYC).", "the change in the force constants, and the supercell's stability, 4 runs: 1 to 3 s each on 4 vCPUs (AMD EPYC, Intel Xeon).", "r²SCAN force constants in VASP, 7 runs (216 atoms): 1,684 to 2,577 s each on 32 vCPUs (AMD EPYC, Intel Xeon).", "the T-matrix, and the Boltzmann equation in phono3py, 3 runs: 326 to 496 s each on 16 vCPUs (AMD EPYC, Intel Xeon).", "the scattering's phase shifts, for any resonances, 3 runs: 93 to 139 s each on 16 vCPUs (AMD EPYC, Intel Xeon).", "HSE06 relaxation in VASP (64 atoms): 443 s on 16 vCPUs (AMD EPYC).", "HSE06 force constants in VASP, 2 runs (64 atoms): 2,347 to 2,418 s each on 16 vCPUs (AMD EPYC, Intel Xeon).", "PBEsol relaxation in VASP, 2 runs (64 atoms): 150 to 156 s each on 16 vCPUs (Intel Xeon).", "PBEsol force constants in VASP (64 atoms): 499 s on 16 vCPUs (Intel Xeon)."]}